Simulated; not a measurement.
{"material": "amorphous SiO₂/largely crystalline HfO₂ with an oxide layer of 75% Al and 25% Sn", "family": "dipole layers between amorphous silica and largely crystalline hafnia", "design": {"dopant": "Sn", "codopant": "Al", "share": 75}, "added_cations_1e14_per_cm2": {"Al": 5.44, "Sn": 1.81}, "method": "Learned potentials made this structure. NEP89 quenched the two films, and PET-MAD relaxed them, and then, with every mass set to 25 u, melted the middle of the stack at 5000 K, held it at 3200 K for 4.5 ps, cooled it to 1400 K in 9 ps and then to 100 K, and relaxed it. r²SCAN at 500 eV (PAW, Γ point, dipole correction) then relaxed it for up to 12 steps, towards 0.12 eV/Å. Atoms tagged 0 stayed where the potentials put them, and those tagged 2 moved as one body. The undoped stacks' and crystalline oxides' values were calculated beforehand in the DFT code, with the same PAW files. A threshold shift is the vacuum step of a blank, which is the same stack with a layer of HfO₂, less this stack's.", "check_against_measurements": "This method missed its check: for six elements, differences between mean shifts were 0.32 V off, where 0.25 was allowed and predicting no change gives 0.44. That supports a large change's direction, and not its size. The other quantities are unchecked. Measured with Al alone, in other stacks: +40 mV for each 10¹⁴/cm² (Suarez-Segovia et al., IEEE Electron Device Letters), and +0.12 V for 0.56 nm of its oxide (Zheng et al., IEEE Transactions on Electron Devices, 2022). No measured shift was compared for Sn.", "limits": "There is no silicon channel, gate metal or fixed charge, and the layer was put at the interface by hand. The potentials have no explicit long-range electrostatics. PET-MAD's energies favour large dipoles more than r²SCAN's do, so it probably exaggerates differences between layers. The slab's free faces can set its gap. The melt's height is fixed by an assumed volume for each oxide, which the added thickness mostly repeats.", "note": "This is one small glass. Its step scatters from glass to glass by 0.6 to 1.2 V, depending on the layer, so only the mean of many is a prediction. A state's shares are as the DFT code divides it among the atoms, and another division would give other shares.", "zero_of_the_shifts": "The blank only adds HfO₂ to HfO₂, which should shift nothing, yet its vacuum step lies 0.26 ± 0.05 V from that of the stack with no layer, for an unknown cause. So the zero of these shifts is unsure by about that much, and those from the blank were mostly more negative than the measured ones. This layer's mean shift is negative from the blank and positive from the stack with no layer, so the calculation doesn't show which way it moves a threshold.", "threshold_shift_of_all_cells_V": {"mean": -0.05, "standard_error": 0.076, "cells": 117, "mean_from_the_stack_with_no_layer": 0.253}, "left_out_of_the_mean_because": "the gap was under 0.2 eV", "r2SCAN": {"vacuum_step_hafnia_less_silica_eV": -1.737, "slab_gap_eV": 0.018, "highest_filled_state_shares": {"Si": 0.01, "O": 0.78, "Hf": 0.01, "Al": 0.01, "Sn": 0.19}, "lowest_empty_state_shares": {"Si": 0.01, "O": 0.81, "Hf": 0.02, "Al": 0.01, "Sn": 0.15}, "threshold_shift_V": -0.238, "largest_force_left_eV_per_angstrom": 0.097, "dopants": {"Al": {"effective_coordination_number": 4.64, "oxygen_bond_angstrom": 1.829, "share_of_its_oxygens_on_Si": 0.4, "share_of_its_oxygens_on_Hf": 0.64}, "Sn": {"effective_coordination_number": 3.71, "oxygen_bond_angstrom": 2.015, "share_of_its_oxygens_on_Si": 0.88, "share_of_its_oxygens_on_Hf": 0.0}}, "Si_O_Si_bridges": 41, "oxygens_on_one_Si": 14, "O_O_bonds": 0}, "structure_from_the_learned_potentials": {"cell_angstrom": [10.5, 10.5, 29.0], "elements": "Si Si O O O Si O Si Si O O Si O O Si O O O O O O Si O O Si Si Si Si O O O Si O O O O Si O Si O O O O O Si O O O Si O O Si O Si O O Si O O O Si O Si O O O O O Si O Si O O O O Hf O Hf O Hf O O Hf O Hf Hf O O Hf O O O Hf O Hf O Hf O O O Hf O Hf O Hf Hf O Hf O O O O O O O O O O O O Hf O O O O Hf Hf O O Hf O O O Hf Hf Hf O Hf O O Hf O O O Al O Sn Al O Al O Sn O O O O O O O Al Al Al O O O", "tags": "011011000100011110110110101111011001110111111100100100111010000011000100212111112222122221121212211111221112212111212121221212121222212221112211111111111111111111111", "positions_angstrom": [[5.265, 9.789, 6.354], [7.516, 5.79, 9.4], [1.56, 6.079, 14.378], [4.364, 3.748, 6.758], [8.549, 5.261, 10.522], [4.436, 4.609, 12.195], [2.082, 4.79, 7.409], [4.171, 7.804, 8.367], [0.012, 1.104, 7.08], [7.303, 7.495, 18.278], [4.382, 6.175, 8.086], [0.307, 8.926, 6.089], [2.952, 1.602, 7.564], [8.68, 1.803, 12.884], [9.698, 9.439, 11.055], [9.592, 4.342, 13.722], [4.512, 6.182, 11.786], [5.263, 8.869, 7.731], [9.796, 2.906, 10.851], [9.203, 9.043, 12.53], [6.665, 4.502, 8.879], [4.747, 9.458, 12.866], [1.817, 2.935, 9.279], [0.81, 10.486, 6.192], [6.213, 0.99, 14.375], [8.231, 9.89, 6.326], [2.119, 10.341, 11.434], [5.249, 7.348, 10.975], [5.281, 4.457, 13.555], [2.609, 0.689, 14.999], [0.596, 0.721, 8.579], [8.98, 4.804, 15.188], [0.84, 9.46, 11.017], [3.448, 6.298, 5.718], [4.139, 8.991, 5.428], [5.285, 0.767, 15.738], [1.43, 1.226, 14.1], [9.038, 0.382, 10.67], [2.056, 1.378, 8.897], [10.396, 0.761, 14.591], [9.286, 8.343, 9.908], [2.213, 1.887, 19.543], [6.511, 6.841, 10.11], [6.688, 2.511, 14.343], [9.962, 4.462, 10.458], [5.335, 3.738, 16.176], [1.498, 8.148, 5.298], [10.365, 4.466, 8.885], [8.652, 1.842, 11.283], [6.758, 9.815, 5.667], [2.825, 8.132, 7.509], [6.123, 3.243, 9.818], [8.307, 6.558, 8.178], [2.994, 7.885, 5.901], [4.145, 7.982, 9.939], [2.724, 0.555, 10.093], [6.16, 3.994, 14.808], [8.932, 0.849, 6.717], [1.626, 0.914, 12.526], [9.318, 9.075, 5.4], [3.603, 5.219, 6.978], [0.397, 2.699, 6.97], [4.455, 2.186, 7.365], [5.073, 0.924, 6.528], [7.273, 2.356, 10.543], [0.556, 5.178, 11.372], [5.297, 2.321, 8.764], [10.45, 8.149, 7.507], [1.056, 3.74, 8.079], [5.72, 8.554, 11.931], [9.045, 8.014, 8.337], [8.076, 9.159, 7.759], [2.094, 5.646, 23.642], [3.334, 9.545, 12.098], [9.09, 5.646, 23.639], [9.071, 8.504, 18.489], [2.055, 5.252, 16.925], [3.765, 5.988, 19.59], [0.057, 4.573, 18.146], [7.364, 0.686, 19.529], [9.083, 2.836, 23.698], [2.089, 0.395, 23.648], [0.341, 1.687, 23.276], [0.345, 0.434, 21.693], [9.013, 3.222, 18.23], [9.096, 9.525, 22.179], [9.095, 0.397, 23.65], [0.34, 3.16, 21.89], [3.842, 6.936, 23.274], [9.1, 1.783, 19.754], [2.018, 7.104, 19.746], [5.592, 8.085, 23.702], [7.347, 5.897, 19.609], [5.587, 0.395, 23.635], [1.931, 8.589, 18.26], [7.35, 0.428, 21.692], [2.093, 4.273, 22.171], [9.025, 4.483, 20.074], [0.289, 2.107, 17.93], [3.137, 10.241, 17.63], [5.717, 3.266, 18.41], [7.754, 10.045, 17.8], [9.087, 4.271, 22.173], [7.328, 5.682, 21.692], [0.292, 5.935, 19.585], [3.866, 0.645, 19.471], [0.249, 9.821, 18.161], [5.585, 4.275, 22.175], [2.094, 2.838, 23.699], [9.112, 7.046, 19.943], [2.092, 8.088, 23.7], [1.989, 7.956, 16.259], [2.142, 9.827, 20.03], [5.578, 9.699, 19.714], [7.346, 8.406, 21.89], [5.589, 8.819, 16.876], [5.587, 5.643, 23.653], [8.978, 9.741, 20.08], [3.83, 0.426, 21.687], [5.543, 6.96, 19.908], [5.593, 9.517, 22.171], [5.584, 2.836, 23.699], [4.327, 6.046, 15.663], [3.843, 8.402, 21.882], [9.76, 6.02, 15.841], [3.837, 1.686, 23.268], [1.8, 3.485, 18.125], [3.839, 3.15, 21.874], [5.678, 4.482, 20.09], [7.341, 6.935, 23.276], [0.345, 8.406, 21.88], [0.346, 5.683, 21.687], [7.334, 3.156, 21.88], [0.436, 0.783, 19.507], [0.345, 6.939, 23.27], [2.094, 9.524, 22.173], [3.846, 5.679, 21.691], [3.997, 7.873, 15.933], [3.907, 7.594, 18.17], [0.971, 2.813, 14.079], [7.338, 1.689, 23.271], [9.097, 8.086, 23.702], [2.026, 4.577, 19.992], [5.669, 1.784, 19.957], [1.01, 6.389, 16.036], [0.203, 7.31, 17.964], [9.354, 9.374, 14.506], [5.636, 8.221, 18.604], [4.536, 8.753, 14.273], [3.552, 1.177, 16.432], [7.379, 4.576, 18.08], [1.177, 4.657, 13.156], [7.305, 2.033, 17.944], [5.13, 3.787, 10.968], [5.474, 0.422, 13.061], [7.415, 10.474, 14.928], [2.953, 4.098, 12.455], [7.38, 5.036, 15.016], [2.814, 2.903, 16.43], [6.58, 10.175, 16.499], [9.615, 2.484, 14.234], [3.686, 4.574, 16.392], [9.15, 3.285, 15.899], [4.001, 4.512, 18.21], [4.436, 1.762, 17.903]]}, "structure_after_r2SCAN": {"cell_angstrom": [10.5, 10.5, 29.0], "elements": "Si Si O O O Si O Si Si O O Si O O Si O O O O O O Si O O Si Si Si Si O O O Si O O O O Si O Si O O O O O Si O O O Si O O Si O Si O O Si O O O Si O Si O O O O O Si O Si O O O O Hf O Hf O Hf O O Hf O Hf Hf O O Hf O O O Hf O Hf O Hf O O O Hf O Hf O Hf Hf O Hf O O O O O O O O O O O O Hf O O O O Hf Hf O O Hf O O O Hf Hf Hf O Hf O O Hf O O O Al O Sn Al O Al O Sn O O O O O O O Al Al Al O O O", "tags": "011011000100011110110110101111011001110111111100100100111010000011000100212111112222122221121212211111221112212111212121221212121222212221112211111111111111111111111", "positions_angstrom": [[5.265, 9.789, 6.354], [7.503, 5.799, 9.386], [1.389, 6.138, 14.32], [4.364, 3.748, 6.758], [8.531, 5.282, 10.523], [4.399, 4.58, 12.151], [2.082, 4.79, 7.409], [4.171, 7.804, 8.367], [0.012, 1.104, 7.08], [7.235, 7.386, 18.25], [4.382, 6.175, 8.086], [0.307, 8.926, 6.089], [2.952, 1.602, 7.564], [8.689, 1.73, 12.882], [9.697, 9.47, 10.99], [9.55, 4.312, 13.681], [4.517, 6.158, 11.8], [5.263, 8.869, 7.731], [9.806, 2.965, 10.932], [9.093, 9.092, 12.46], [6.665, 4.502, 8.879], [4.701, 9.41, 12.865], [1.808, 2.931, 9.29], [0.81, 10.486, 6.192], [6.184, 0.922, 14.369], [8.231, 9.89, 6.326], [2.111, 10.339, 11.411], [5.232, 7.328, 10.966], [5.222, 4.323, 13.514], [2.628, 0.648, 14.908], [0.596, 0.721, 8.579], [8.901, 4.766, 15.137], [0.824, 9.445, 11.052], [3.448, 6.298, 5.718], [4.139, 8.991, 5.428], [5.296, 0.661, 15.749], [1.452, 1.243, 14.044], [9.069, 0.426, 10.628], [2.056, 1.378, 8.897], [10.412, 0.773, 14.577], [9.281, 8.343, 9.908], [2.114, 1.743, 19.512], [6.498, 6.845, 10.104], [6.692, 2.427, 14.361], [9.948, 4.503, 10.443], [5.27, 3.652, 16.129], [1.498, 8.148, 5.298], [10.365, 4.466, 8.885], [8.66, 1.87, 11.269], [6.758, 9.815, 5.667], [2.825, 8.132, 7.509], [6.118, 3.247, 9.802], [8.307, 6.558, 8.178], [2.994, 7.885, 5.901], [4.132, 7.973, 9.948], [2.728, 0.542, 10.088], [6.109, 3.909, 14.764], [8.932, 0.849, 6.717], [1.594, 0.943, 12.473], [9.318, 9.075, 5.4], [3.603, 5.219, 6.978], [0.397, 2.699, 6.97], [4.455, 2.186, 7.365], [5.073, 0.924, 6.528], [7.282, 2.387, 10.554], [0.529, 5.262, 11.348], [5.297, 2.321, 8.764], [10.45, 8.149, 7.507], [1.056, 3.74, 8.079], [5.696, 8.514, 11.96], [9.045, 8.014, 8.337], [8.076, 9.159, 7.759], [2.012, 5.489, 23.59], [3.286, 9.525, 12.117], [9.008, 5.489, 23.587], [9.017, 8.357, 18.446], [1.946, 5.061, 16.731], [3.711, 5.878, 19.572], [0.011, 4.451, 18.09], [7.31, 0.546, 19.487], [9.001, 2.68, 23.646], [2.007, 0.238, 23.596], [0.259, 1.53, 23.224], [0.263, 0.277, 21.641], [8.946, 3.11, 18.204], [9.014, 9.368, 22.127], [9.013, 0.24, 23.598], [0.258, 3.003, 21.838], [3.76, 6.779, 23.223], [9.02, 1.662, 19.709], [1.951, 6.967, 19.699], [5.509, 7.929, 23.65], [7.28, 5.788, 19.573], [5.505, 0.238, 23.583], [1.869, 8.46, 18.238], [7.268, 0.272, 21.64], [2.011, 4.116, 22.119], [8.955, 4.351, 19.999], [0.216, 1.978, 17.895], [3.107, 10.117, 17.571], [5.657, 3.208, 18.342], [7.739, 9.928, 17.736], [9.005, 4.114, 22.121], [7.246, 5.525, 21.64], [0.227, 5.798, 19.558], [3.759, 0.509, 19.455], [0.186, 9.681, 18.112], [5.503, 4.119, 22.123], [2.012, 2.681, 23.647], [9.06, 6.922, 19.89], [2.01, 7.931, 23.649], [1.93, 7.87, 16.218], [2.075, 9.692, 19.96], [5.502, 9.593, 19.622], [7.264, 8.249, 21.838], [5.552, 8.68, 16.82], [5.505, 5.487, 23.601], [8.915, 9.618, 20.016], [3.748, 0.27, 21.635], [5.473, 6.857, 19.875], [5.511, 9.36, 22.12], [5.502, 2.679, 23.647], [4.22, 5.938, 15.565], [3.761, 8.245, 21.83], [9.641, 6.009, 15.791], [3.755, 1.53, 23.216], [1.726, 3.337, 18.125], [3.757, 2.993, 21.822], [5.591, 4.368, 20.018], [7.259, 6.778, 23.225], [0.263, 8.249, 21.828], [0.264, 5.526, 21.636], [7.252, 2.999, 21.828], [0.332, 0.636, 19.478], [0.263, 6.783, 23.218], [2.011, 9.367, 22.121], [3.764, 5.522, 21.639], [3.927, 7.769, 15.894], [3.841, 7.472, 18.107], [0.979, 2.824, 14.08], [7.255, 1.532, 23.219], [9.015, 7.929, 23.65], [1.961, 4.437, 19.917], [5.564, 1.671, 19.855], [0.89, 6.35, 16.041], [0.174, 7.153, 17.881], [9.318, 9.527, 14.349], [5.564, 8.095, 18.556], [4.47, 8.724, 14.28], [3.53, 0.997, 16.388], [7.312, 4.48, 18.024], [1.127, 4.678, 13.099], [7.224, 1.922, 17.916], [5.092, 3.762, 10.939], [5.431, 0.379, 13.066], [7.405, 10.367, 14.887], [2.9, 4.112, 12.44], [7.306, 4.974, 14.959], [2.804, 2.754, 16.432], [6.553, 10.021, 16.465], [9.611, 2.502, 14.194], [3.625, 4.476, 16.329], [9.103, 3.253, 15.846], [3.918, 4.46, 18.128], [4.3, 1.719, 17.884]]}, "run_times": ["melt and quench of 2 cells with the learned potential PET-MAD, 64 runs (165 atoms): 2,051 to 6,573 s each on 4 vCPUs (AMD EPYC, Intel Xeon).", "r²SCAN relaxation, 127 runs (165 atoms): 98 to 1,062 s each on 16 vCPUs (AMD EPYC, Intel Xeon).", "HSE06 single point, 3 runs (165 atoms): 389 to 684 s each on 16 vCPUs (AMD EPYC)."]}